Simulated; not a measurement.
{"formula": "ScFeCo2Sb2", "space_group": "Pmn2_1", "property": "orbital make-up of the electronic states", "method": {"name": "r²SCAN, with Löwdin's projections of the states", "program": "our DFT code", "known_error": "In our tests on 61 crystals, our DFT code and VASP agreed within 0.05 eV on a centre and 1 point on a share nine times in ten, but another choice of orbitals often changes a share by 10 to 60% of itself, and typically moves a centre by 0.1 eV, or by 0.3 for an early metal's d and 0.7 for a metal's p."}, "notes": ["Our DFT code projects the states on free atoms' orbitals, made orthogonal by Löwdin's method, and our own script averages over energy, so counts and shares are approximate.", "A shell's centre is the mean energy of the middle 80% of its filled states, over all its element's atoms, and its marks are the means around their 10% and 90% points. Its count includes its share of the bonds, so a formally empty shell has one too.", "Energies are from the Fermi level, and states are counted down to −12 eV, or −17 for Sc 3d, Sb 5s and Sb 5p. A shell may have gaps between its marks, so its centre is a mean and needn't be a level. Weight in a distant band can pull a mark far out, and the centre too.", "Densities of states are of both spins, and are converged to about 5%, except beside narrow peaks and in dips. Those at the Fermi level are averaged over about 0.1 eV, so beside a steep edge they take in its tail.", "The rest of the states lies in shells that aren't named, such as most elements' outer s, or in no orbital, as between the atoms. Most metals' empty p shells aren't projected on, so their neighbours' counts and shares take in part of that weight.", "The d shell of Sc is wide enough to take in part of the neighbours' states, so its weight in the filled states and at the Fermi level can be too high.", "These states are calculated without spin–orbit coupling, which would split Sb 5p.", "The remaining notes are on the crystal's structure and ground state.", "r²SCAN puts the magnetic metals Cr, Fe and Co too low in energy beside many of their compounds, so one that has been made can seem unstable, most of all where that element is among its competing phases.", "r²SCAN can give a metal moments that are too large, or that the real one lacks, and can choose the wrong order."], "structure": {"cell": {"a": 4.205, "b": 8.298, "c": 5.937}, "sites": [["Sc", "2a", 0, 0.121, 0], ["Fe", "2a", 0, 0.6185, 0.0116], ["Co", "2a", 0, 0.3894, 0.2674], ["Co", "2a", 0, 0.8574, 0.2461], ["Sb", "2a", 0, 0.1323, 0.4997], ["Sb", "2a", 0, 0.6249, 0.5237]], "relaxed_in": "r²SCAN", "starting_structure": "a calculated one from the Open Quantum Materials Database"}, "values": {"filled_shells": {"Sc 3d": {"electrons_per_atom": 2.0, "centre_eV": -1.99, "lower_mark_eV": -6.3, "upper_mark_eV": -0.4}, "Fe 3d": {"electrons_per_atom": 6.6, "centre_eV": -3.08, "lower_mark_eV": -4.6, "upper_mark_eV": -1.0}, "Co 3d": {"electrons_per_atom": 8.1, "centre_eV": -1.58, "lower_mark_eV": -3.3, "upper_mark_eV": -0.6}, "Sb 5s": {"electrons_per_atom": 1.6, "centre_eV": -10.07, "lower_mark_eV": -11.0, "upper_mark_eV": -6.8}, "Sb 5p": {"electrons_per_atom": 3.8, "centre_eV": -3.62, "lower_mark_eV": -5.5, "upper_mark_eV": -1.1}}, "states_at_the_fermi_level_per_eV_per_atom": 0.27, "mean_states_per_eV_per_atom_in_ranges_from_the_fermi_level": {"−1.5 to 0 eV": 1.36, "−0.3 to 0 eV": 0.47, "0 to 0.3 eV": 0.28, "0 to 1.5 eV": 0.56}, "shares_at_the_fermi_level_percent": {"Co 3d": 52, "Sb 5p": 20, "Sc 3d": 11, "Fe 3d": 7, "Sb 5s": 2, "the rest": 9}, "states_at_the_fermi_level_per_eV_per_atom_of_its_element": {"Sc 3d": 0.17, "Fe 3d": 0.11, "Co 3d": 0.43, "Sb 5s": 0.013, "Sb 5p": 0.17}}, "ground_state": {"method": "r²SCAN", "program": "our DFT code", "energy_above_hull_meV_per_atom": 165, "magnetic_order": "ferrimagnetic"}, "notes_on_the_results": {"notes": ["Within 1.5 eV of the Fermi level the density of states, per eV and atom and averaged over about 0.1 eV, is highest (2.75) at the lower end of that range. Within 1.5 eV of the Fermi level it is lowest (0.26) at +0.05 eV."]}, "run_times": {"this_property": ["Our DFT code, r²SCAN single point with density of states (12 atoms, 270 k-points, 1,408-point k-mesh for the density of states, spin-polarised): 4.2 min on 16 vCPUs (Intel Xeon)."]}}